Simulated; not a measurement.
{"material": "amorphous Mg₀.₇Ta₀.₃O₁.₄₅ on Ge", "family": "amorphous insulators on silicon, germanium and other cubic channels", "design": {"channel": "Ge", "host": "Mg", "guest": "Ta", "share": 0.3, "nitrogen": 0}, "what": "one periodic stack of amorphous Mg₀.₇Ta₀.₃O₁.₄₅ and Ge(001), with two interfaces", "formula": "Mg42Ta18Ge88O103", "method": "A stack is periodic, with two abrupt interfaces on Ge(001), and has no native oxide, interlayer, hydrogen or fixed charge. The insulator has just enough extra anions to take the electrons of the faces' cut bonds. The insulator was melted and quenched between the faces by the learned potential PET-MAD, with every mass set to 25 u, under restraints that keep the channel whole, its back bonds free of anions, the anions apart and the film unpolarised. Then r²SCAN relaxed it for up to about eight steps at one k-point, with the channel's inner planes held, and lined up the two sides by the potentials at their atoms. The insulator's edges are medians over 6 cells of the glass alone, which PET-MAD quenched and r²SCAN relaxed. They are from PBE0 with 1/ε∞ of exact exchange, in one snapshot of PET-MAD's zero-point and 300 K vibrations. The channel's edges are HSE06's at r²SCAN's lattice, with the valence edge raised as spin–orbit coupling raises r²SCAN's. The code is our DFT code, but for the channel's lattice and spin–orbit shift and the glass's ε∞, which are VASP's.", "check_against_measurements": {"summary": "This method failed its check, against internal photoemission from one group on 12 channels and photoemission from seven groups on silicon. Between channels, a change in the insulator's conduction edge over the channel's valence edge was 0.68 eV off (root mean square), where 0.5 was allowed and predicting no change gives 0.70. A change of insulator was 0.69 eV off for electrons, against 0.64, and 0.87 for holes, against 0.92. Without silica, both were about twice as far off as predicting no change. Against internal photoemission, the conduction edges of insulators other than silica lay 0.5 eV too low on silicon, on average, and 0.5 eV too high on germanium. Barriers for holes were 0.7 eV too high on average, and Al₂O₃'s and HfO₂'s on silicon 0.9 to 2.3 eV too high. Nine of the alloy channels weren't compared, SiGe among them. The channel's gap, which the barrier for electrons subtracts, is unchecked, as are the density, the permittivity and the bonds.", "properties": {}}, "caveats": ["The potential feels no long-range field, and it sets where the ions near the interface end up, and so the interface's dipole. Melting eight pairs again in r²SCAN moved their mean barriers by up to 0.7 eV, and the standard errors leave that out.", "A stack has a gap if r²SCAN gives it over 0.3 eV at its one k-point. The others are averaged in, and the mean is unsound if they are the majority.", "By our own rule, a cell is partly crystallised if its cations' strongest Bragg peak is over half a perfect crystal's. Glassy ones have 0.15 to 0.4 of it, and some lie between.", "The hybrid's gaps of these glasses can miss those of real films by about 2 eV either way. Silica's is 9.9 eV against a measured 8.9 (Afanas'ev and Stesmans, 2000)."], "this_stack": {"electron_barrier_ev": 2.5, "hole_barrier_ev": 3.125, "r2scan_gap_at_one_k_point_ev": 0.902}, "mean_of_all_stacks": {"electron_barrier_ev": 2.639, "hole_barrier_ev": 2.986, "percent_with_a_gap": 90.0}, "partly_crystallised": false, "strongest_bragg_peak_of_the_cations": 0.15, "mean_atom_of_the_channel_faces": {"bonds_to_insulator_anions": 2.062, "bonds_to_insulator_cations": 0.125, "bonds_along_the_face": 0.0, "share_with_under_four_bonds": 0.0}, "largest_force_left_ev_angstrom": 0.11, "quench_ps": 15.0, "structure_from_learned_potential": {"lattice_angstrom": [[11.361, 0.0, 0.0], [0.0, 11.361, 0.0], [0.0, 0.0, 32.512]], "sites_fractional": [["Ge", 0.0212, 0.012, 0.4374], ["Ge", 0.2376, 0.2173, 0.4448], ["Ge", 0.9935, 0.4923, 0.4422], ["Ge", 0.2697, 0.7935, 0.4372], ["Ge", 0.4908, 0.9908, 0.4379], ["Ge", 0.7856, 0.278, 0.4369], ["Ge", 0.5164, 0.5104, 0.4403], ["Ge", 0.7415, 0.7279, 0.4317], ["Ge", 0.1333, 0.3707, 0.4004], ["Ge", 0.3753, 0.1264, 0.3946], ["Ge", 0.1316, 0.8867, 0.3901], ["Ge", 0.3731, 0.6305, 0.3984], ["Ge", 0.6291, 0.3755, 0.3951], ["Ge", 0.8863, 0.1288, 0.3945], ["Ge", 0.6282, 0.8777, 0.3943], ["Ge", 0.885, 0.6193, 0.3914], ["Ge", 0.0068, 0.2558, 0.3512], ["Ge", 0.2562, 0.0065, 0.3479], ["Ge", 0.0054, 0.7527, 0.35], ["Ge", 0.2504, 0.5013, 0.3537], ["Ge", 0.5021, 0.251, 0.3516], ["Ge", 0.7534, 0.0051, 0.3516], ["Ge", 0.5004, 0.75, 0.3514], ["Ge", 0.7517, 0.4991, 0.3494], ["Ge", 0.125, 0.125, 0.3058], ["Ge", 0.375, 0.375, 0.3058], ["Ge", 0.125, 0.625, 0.3058], ["Ge", 0.375, 0.875, 0.3058], ["Ge", 0.625, 0.125, 0.3058], ["Ge", 0.875, 0.375, 0.3058], ["Ge", 0.625, 0.625, 0.3058], ["Ge", 0.875, 0.875, 0.3058], ["Ge", 0.0, 0.0, 0.2621], ["Ge", 0.25, 0.25, 0.2621], ["Ge", 0.0, 0.5, 0.2621], ["Ge", 0.25, 0.75, 0.2621], ["Ge", 0.5, 0.0, 0.2621], ["Ge", 0.75, 0.25, 0.2621], ["Ge", 0.5, 0.5, 0.2621], ["Ge", 0.75, 0.75, 0.2621], ["Ge", 0.125, 0.375, 0.2184], ["Ge", 0.375, 0.125, 0.2184], ["Ge", 0.125, 0.875, 0.2184], ["Ge", 0.375, 0.625, 0.2184], ["Ge", 0.625, 0.375, 0.2184], ["Ge", 0.875, 0.125, 0.2184], ["Ge", 0.625, 0.875, 0.2184], ["Ge", 0.875, 0.625, 0.2184], ["Ge", 0.0, 0.25, 0.1747], ["Ge", 0.25, 0.0, 0.1747], ["Ge", 0.0, 0.75, 0.1747], ["Ge", 0.25, 0.5, 0.1747], ["Ge", 0.5, 0.25, 0.1747], ["Ge", 0.75, 0.0, 0.1747], ["Ge", 0.5, 0.75, 0.1747], ["Ge", 0.75, 0.5, 0.1747], ["Ge", 0.125, 0.125, 0.131], ["Ge", 0.375, 0.375, 0.131], ["Ge", 0.125, 0.625, 0.131], ["Ge", 0.375, 0.875, 0.131], ["Ge", 0.625, 0.125, 0.131], ["Ge", 0.875, 0.375, 0.131], ["Ge", 0.625, 0.625, 0.131], ["Ge", 0.875, 0.875, 0.131], ["Ge", 0.9947, 0.0053, 0.0892], ["Ge", 0.2592, 0.2451, 0.0847], ["Ge", 0.0045, 0.4962, 0.0889], ["Ge", 0.2625, 0.7439, 0.088], ["Ge", 0.5005, 0.999, 0.0854], ["Ge", 0.7553, 0.2495, 0.0848], ["Ge", 0.5069, 0.4949, 0.085], ["Ge", 0.755, 0.7486, 0.0869], ["Ge", 0.1402, 0.3859, 0.0453], ["Ge", 0.3799, 0.1177, 0.037], ["Ge", 0.1297, 0.8791, 0.0543], ["Ge", 0.4002, 0.6345, 0.0413], ["Ge", 0.6373, 0.3769, 0.0387], ["Ge", 0.8915, 0.1346, 0.0404], ["Ge", 0.6407, 0.8832, 0.0439], ["Ge", 0.878, 0.6142, 0.0454], ["Ge", 0.0066, 0.285, 0.9989], ["Ge", 0.2129, 0.0063, 0.0025], ["Ge", 0.0291, 0.7334, 0.0137], ["Ge", 0.2573, 0.5218, 0.0012], ["Ge", 0.5411, 0.2201, 0.9962], ["Ge", 0.7552, 0.0153, 0.9983], ["Ge", 0.5522, 0.7423, 0.9975], ["Ge", 0.76, 0.5123, 0.993], ["Mg", 0.5723, 0.6681, 0.8157], ["Mg", 0.7229, 0.2234, 0.837], ["Mg", 0.957, 0.3612, 0.6108], ["Ta", 0.4389, 0.7933, 0.5559], ["Mg", 0.7319, 0.6186, 0.8939], ["O", 0.3121, 0.2389, 0.491], ["O", 0.8963, 0.7679, 0.5542], ["O", 0.4223, 0.0133, 0.6446], ["O", 0.5619, 0.5549, 0.9047], ["Mg", 0.3691, 0.4144, 0.6357], ["O", 0.5848, 0.7304, 0.5464], ["O", 0.0638, 0.3217, 0.9479], ["O", 0.5726, 0.1844, 0.6361], ["Ta", 0.1983, 0.6108, 0.5168], ["Mg", 0.9143, 0.8578, 0.9195], ["O", 0.1184, 0.0954, 0.8739], ["O", 0.0439, 0.5637, 0.4884], ["O", 0.7977, 0.776, 0.701], ["Mg", 0.1361, 0.0355, 0.6984], ["Mg", 0.6085, 0.4346, 0.861], ["O", 0.0075, 0.7915, 0.9645], ["O", 0.4334, 0.9586, 0.5516], ["Mg", 0.4672, 0.8408, 0.6587], ["O", 0.3375, 0.2659, 0.6692], ["O", 0.7333, 0.3406, 0.8882], ["Mg", 0.1821, 0.9385, 0.8599], ["O", 0.0472, 0.4192, 0.7785], ["Mg", 0.6523, 0.6157, 0.5074], ["O", 0.4056, 0.6116, 0.8362], ["Mg", 0.5489, 0.029, 0.6022], ["O", 0.3171, 0.6302, 0.7603], ["Ta", 0.8692, 0.3589, 0.9197], ["Mg", 0.0671, 0.1563, 0.9266], ["O", 0.2061, 0.4172, 0.6159], ["Ta", 0.3112, 0.7342, 0.8103], ["O", 0.0667, 0.9402, 0.8138], ["O", 0.6201, 0.6305, 0.4462], ["O", 0.9929, 0.3371, 0.5531], ["O", 0.924, 0.081, 0.7738], ["O", 0.6089, 0.879, 0.6249], ["Mg", 0.4932, 0.2288, 0.7887], ["Ta", 0.8503, 0.6224, 0.5755], ["Mg", 0.8436, 0.3537, 0.5264], ["Mg", 0.1457, 0.4417, 0.9121], ["O", 0.9667, 0.0703, 0.6758], ["O", 0.895, 0.1905, 0.9229], ["Mg", 0.1293, 0.5674, 0.6141], ["O", 0.2108, 0.1504, 0.5676], ["Mg", 0.3441, 0.1063, 0.5321], ["O", 0.261, 0.4599, 0.5282], ["O", 0.1677, 0.6657, 0.6589], ["Ta", 0.0966, 0.092, 0.6046], ["O", 0.4867, 0.2019, 0.5427], ["Ta", 0.1654, 0.7419, 0.9333], ["O", 0.3312, 0.7845, 0.6936], ["Mg", 0.7768, 0.0746, 0.9093], ["O", 0.8803, 0.3912, 0.461], ["Ta", 0.2654, 0.6171, 0.705], ["O", 0.1178, 0.1091, 0.9806], ["Mg", 0.8393, 0.9354, 0.5753], ["O", 0.146, 0.7059, 0.8213], ["Ta", 0.6358, 0.154, 0.525], ["Mg", 0.5533, 0.5501, 0.6995], ["O", 0.0632, 0.2339, 0.6301], ["O", 0.9652, 0.5411, 0.6017], ["O", 0.694, 0.2851, 0.5602], ["O", 0.6597, 0.6373, 0.985], ["Mg", 0.9563, 0.7743, 0.4959], ["O", 0.8449, 0.5316, 0.7422], ["O", 0.1629, 0.974, 0.6396], ["O", 0.7374, 0.636, 0.6177], ["O", 0.6939, 0.8608, 0.7714], ["O", 0.6344, 0.1269, 0.8811], ["O", 0.4101, 0.0628, 0.923], ["O", 0.2929, 0.4726, 0.9513], ["Ta", 0.9867, 0.0941, 0.8295], ["Mg", 0.3443, 0.436, 0.834], ["O", 0.3772, 0.7742, 0.6086], ["Ta", 0.4843, 0.1798, 0.8937], ["Ta", 0.7148, 0.7737, 0.6497], ["O", 0.5661, 0.0655, 0.4782], ["O", 0.2315, 0.8453, 0.7695], ["Mg", 0.0096, 0.6894, 0.8609], ["O", 0.6249, 0.422, 0.6692], ["Mg", 0.2521, 0.2137, 0.8385], ["O", 0.8667, 0.9957, 0.8614], ["O", 0.9712, 0.43, 0.8825], ["O", 0.1106, 0.6114, 0.9051], ["O", 0.9814, 0.4377, 0.68], ["O", 0.0903, 0.2148, 0.7186], ["O", 0.3782, 0.894, 0.4598], ["O", 0.854, 0.7385, 0.8821], ["Mg", 0.8973, 0.9166, 0.6875], ["O", 0.5766, 0.7131, 0.6804], ["O", 0.1853, 0.4598, 0.714], ["Ta", 0.6452, 0.0095, 0.7474], ["O", 0.6112, 0.0731, 0.7997], ["O", 0.4945, 0.4039, 0.5932], ["O", 0.8702, 0.363, 0.9844], ["O", 0.0387, 0.9001, 0.7249], ["O", 0.5223, 0.4773, 0.4934], ["Mg", 0.1523, 0.3319, 0.67], ["O", 0.9128, 0.7598, 0.7952], ["O", 0.8007, 0.5163, 0.9395], ["O", 0.3894, 0.5371, 0.6798], ["O", 0.6195, 0.6108, 0.7559], ["Mg", 0.4282, 0.3779, 0.5318], ["O", 0.5333, 0.1549, 0.729], ["O", 0.7826, 0.5259, 0.5363], ["O", 0.8952, 0.2319, 0.8359], ["O", 0.4965, 0.2809, 0.9481], ["O", 0.6001, 0.8015, 0.8559], ["Mg", 0.7111, 0.474, 0.7829], ["O", 0.1695, 0.744, 0.4757], ["Ta", 0.9263, 0.1601, 0.723], ["O", 0.3359, 0.3106, 0.7907], ["O", 0.7002, 0.5638, 0.8346], ["O", 0.7953, 0.7248, 0.4815], ["Mg", 0.4888, 0.7067, 0.8974], ["O", 0.9752, 0.0344, 0.5749], ["O", 0.2408, 0.8976, 0.9642], ["Mg", 0.566, 0.7678, 0.7387], ["Mg", 0.1834, 0.3059, 0.7614], ["Mg", 0.0378, 0.3508, 0.834], ["Mg", 0.2343, 0.8166, 0.6423], ["Ta", 0.631, 0.3287, 0.6178], ["Mg", 0.5014, 0.9327, 0.8319], ["Mg", 0.1615, 0.3318, 0.5608], ["O", 0.8417, 0.8704, 0.6313], ["Ta", 0.4224, 0.1324, 0.6845], ["O", 0.2014, 0.3711, 0.8607], ["O", 0.9552, 0.9295, 0.4745], ["Mg", 0.7932, 0.7008, 0.7551], ["O", 0.3214, 0.7395, 0.9156], ["O", 0.7507, 0.228, 0.4874], ["O", 0.156, 0.6468, 0.9891], ["O", 0.4562, 0.8116, 0.7838], ["O", 0.6255, 0.3365, 0.8061], ["O", 0.7759, 0.0432, 0.7153], ["Mg", 0.3596, 0.9017, 0.7376], ["O", 0.0851, 0.8389, 0.8944], ["O", 0.4105, 0.1309, 0.8433], ["O", 0.1278, 0.1111, 0.4592], ["O", 0.5218, 0.8051, 0.9495], ["O", 0.4537, 0.3479, 0.8751], ["Ta", 0.0115, 0.5073, 0.7323], ["O", 0.1091, 0.2007, 0.8055], ["O", 0.6502, 0.1187, 0.9759], ["O", 0.8283, 0.2863, 0.7235], ["O", 0.7964, 0.3504, 0.6272], ["Ta", 0.0627, 0.8154, 0.7736], ["Mg", 0.8011, 0.4102, 0.6841], ["Mg", 0.7811, 0.8402, 0.8386], ["O", 0.0778, 0.6599, 0.7375], ["O", 0.141, 0.6643, 0.5643], ["Mg", 0.3882, 0.9003, 0.9357], ["O", 0.304, 0.0566, 0.7159], ["O", 0.3483, 0.6959, 0.5212], ["O", 0.6892, 0.0348, 0.5592], ["Mg", 0.4516, 0.4412, 0.9283], ["O", 0.8064, 0.9565, 0.9515], ["O", 0.3363, 0.8696, 0.8477], ["O", 0.5276, 0.9279, 0.7158]]}, "structure_after_r2scan": {"lattice_angstrom": [[11.361, 0.0, 0.0], [0.0, 11.361, 0.0], [0.0, 0.0, 32.512]], "sites_fractional": [["Ge", 0.0283, 0.998, 0.4398], ["Ge", 0.2319, 0.2158, 0.4427], ["Ge", 0.975, 0.4952, 0.443], ["Ge", 0.2768, 0.7764, 0.4296], ["Ge", 0.4792, 0.9828, 0.4333], ["Ge", 0.7776, 0.2697, 0.4357], ["Ge", 0.5072, 0.5011, 0.435], ["Ge", 0.7252, 0.7239, 0.4309], ["Ge", 0.1227, 0.3736, 0.4024], ["Ge", 0.3681, 0.1246, 0.3926], ["Ge", 0.1309, 0.8793, 0.3893], ["Ge", 0.3755, 0.6207, 0.3919], ["Ge", 0.627, 0.3681, 0.3932], ["Ge", 0.8883, 0.1199, 0.3974], ["Ge", 0.624, 0.8761, 0.3924], ["Ge", 0.8747, 0.6206, 0.3916], ["Ge", 0.0033, 0.2518, 0.352], ["Ge", 0.2514, 0.0026, 0.3466], ["Ge", 0.0012, 0.7496, 0.3493], ["Ge", 0.244, 0.4953, 0.3517], ["Ge", 0.4983, 0.2472, 0.3497], ["Ge", 0.7537, 0.0036, 0.3511], ["Ge", 0.501, 0.7485, 0.3488], ["Ge", 0.7484, 0.4968, 0.3486], ["Ge", 0.125, 0.125, 0.3058], ["Ge", 0.375, 0.375, 0.3058], ["Ge", 0.125, 0.625, 0.3058], ["Ge", 0.375, 0.875, 0.3058], ["Ge", 0.625, 0.125, 0.3058], ["Ge", 0.875, 0.375, 0.3058], ["Ge", 0.625, 0.625, 0.3058], ["Ge", 0.875, 0.875, 0.3058], ["Ge", 0.0, 0.0, 0.2621], ["Ge", 0.25, 0.25, 0.2621], ["Ge", 0.0, 0.5, 0.2621], ["Ge", 0.25, 0.75, 0.2621], ["Ge", 0.5, 0.0, 0.2621], ["Ge", 0.75, 0.25, 0.2621], ["Ge", 0.5, 0.5, 0.2621], ["Ge", 0.75, 0.75, 0.2621], ["Ge", 0.125, 0.375, 0.2184], ["Ge", 0.375, 0.125, 0.2184], ["Ge", 0.125, 0.875, 0.2184], ["Ge", 0.375, 0.625, 0.2184], ["Ge", 0.625, 0.375, 0.2184], ["Ge", 0.875, 0.125, 0.2184], ["Ge", 0.625, 0.875, 0.2184], ["Ge", 0.875, 0.625, 0.2184], ["Ge", 0.0, 0.25, 0.1747], ["Ge", 0.25, 0.0, 0.1747], ["Ge", 0.0, 0.75, 0.1747], ["Ge", 0.25, 0.5, 0.1747], ["Ge", 0.5, 0.25, 0.1747], ["Ge", 0.75, 0.0, 0.1747], ["Ge", 0.5, 0.75, 0.1747], ["Ge", 0.75, 0.5, 0.1747], ["Ge", 0.125, 0.125, 0.131], ["Ge", 0.375, 0.375, 0.131], ["Ge", 0.125, 0.625, 0.131], ["Ge", 0.375, 0.875, 0.131], ["Ge", 0.625, 0.125, 0.131], ["Ge", 0.875, 0.375, 0.131], ["Ge", 0.625, 0.625, 0.131], ["Ge", 0.875, 0.875, 0.131], ["Ge", 0.9889, 0.0099, 0.0894], ["Ge", 0.2532, 0.2484, 0.0846], ["Ge", 0.0001, 0.4983, 0.0887], ["Ge", 0.2545, 0.7498, 0.0882], ["Ge", 0.4947, 0.002, 0.0855], ["Ge", 0.7499, 0.2516, 0.085], ["Ge", 0.5009, 0.498, 0.0854], ["Ge", 0.7512, 0.7506, 0.0876], ["Ge", 0.1265, 0.3824, 0.0435], ["Ge", 0.3662, 0.1166, 0.0362], ["Ge", 0.1175, 0.8806, 0.0533], ["Ge", 0.3853, 0.6343, 0.042], ["Ge", 0.6253, 0.374, 0.0392], ["Ge", 0.8797, 0.1343, 0.0392], ["Ge", 0.6314, 0.8813, 0.0445], ["Ge", 0.8684, 0.6135, 0.0454], ["Ge", 0.9896, 0.2842, 0.9968], ["Ge", 0.1912, 0.0116, 0.0012], ["Ge", 0.0147, 0.7351, 0.0137], ["Ge", 0.2399, 0.5246, 0.0021], ["Ge", 0.5251, 0.22, 0.9962], ["Ge", 0.7405, 0.0143, 0.9981], ["Ge", 0.5355, 0.7408, 0.9999], ["Ge", 0.7428, 0.5113, 0.9954], ["Mg", 0.5209, 0.6651, 0.8103], ["Mg", 0.6951, 0.2434, 0.8399], ["Mg", 0.9153, 0.3487, 0.608], ["Ta", 0.4231, 0.7861, 0.5619], ["Mg", 0.704, 0.5967, 0.8898], ["O", 0.3083, 0.2389, 0.489], ["O", 0.8604, 0.7574, 0.5554], ["O", 0.3719, 0.0143, 0.6393], ["O", 0.5338, 0.5553, 0.9031], ["Mg", 0.3203, 0.4017, 0.6301], ["O", 0.5692, 0.7121, 0.5504], ["O", 0.0365, 0.3191, 0.9437], ["O", 0.5338, 0.1786, 0.6324], ["Ta", 0.186, 0.6089, 0.5153], ["Mg", 0.8858, 0.8465, 0.9174], ["O", 0.0772, 0.0848, 0.8716], ["O", 0.0118, 0.5792, 0.4881], ["O", 0.7327, 0.7717, 0.6944], ["Mg", 0.0744, 0.0292, 0.6929], ["Mg", 0.5625, 0.4373, 0.857], ["O", 0.9841, 0.7869, 0.9642], ["O", 0.3946, 0.9419, 0.5473], ["Mg", 0.4056, 0.8407, 0.6548], ["O", 0.285, 0.2582, 0.6664], ["O", 0.7046, 0.3634, 0.8866], ["Mg", 0.1339, 0.9264, 0.8545], ["O", 0.9956, 0.4102, 0.7762], ["Mg", 0.6143, 0.6089, 0.5054], ["O", 0.3552, 0.5956, 0.8307], ["Mg", 0.4973, 0.0342, 0.5956], ["O", 0.2611, 0.6169, 0.7553], ["Ta", 0.8435, 0.3658, 0.9184], ["Mg", 0.0292, 0.15, 0.9242], ["O", 0.1563, 0.4073, 0.6119], ["Ta", 0.254, 0.7153, 0.8063], ["O", 0.0142, 0.9312, 0.8099], ["O", 0.6059, 0.6235, 0.4443], ["O", 0.9552, 0.3208, 0.5509], ["O", 0.8682, 0.0857, 0.7739], ["O", 0.537, 0.8619, 0.613], ["Mg", 0.4492, 0.2172, 0.7869], ["Ta", 0.8034, 0.613, 0.5732], ["Mg", 0.809, 0.348, 0.5232], ["Mg", 0.1323, 0.4356, 0.9129], ["O", 0.9054, 0.0656, 0.6743], ["O", 0.8571, 0.1961, 0.9223], ["Mg", 0.085, 0.56, 0.6072], ["O", 0.1758, 0.1442, 0.5621], ["Mg", 0.3106, 0.0936, 0.5272], ["O", 0.2254, 0.4503, 0.5248], ["O", 0.1094, 0.6521, 0.655], ["Ta", 0.0578, 0.0833, 0.5974], ["O", 0.4591, 0.169, 0.5456], ["Ta", 0.1446, 0.745, 0.9324], ["O", 0.272, 0.7746, 0.6896], ["Mg", 0.7442, 0.0725, 0.9081], ["O", 0.8645, 0.3878, 0.46], ["Ta", 0.2123, 0.6056, 0.6998], ["O", 0.0951, 0.1138, 0.9785], ["Mg", 0.7998, 0.9253, 0.5708], ["O", 0.0895, 0.6883, 0.8198], ["Ta", 0.608, 0.1446, 0.5221], ["Mg", 0.5004, 0.5424, 0.6923], ["O", 0.0213, 0.2162, 0.6275], ["O", 0.9218, 0.5294, 0.5959], ["O", 0.6536, 0.2835, 0.5548], ["O", 0.6343, 0.6278, 0.9885], ["Mg", 0.9297, 0.7549, 0.4978], ["O", 0.7927, 0.5254, 0.7368], ["O", 0.1107, 0.9651, 0.6348], ["O", 0.7016, 0.622, 0.6196], ["O", 0.6286, 0.8468, 0.7642], ["O", 0.6056, 0.1385, 0.8788], ["O", 0.3983, 0.0629, 0.9281], ["O", 0.2736, 0.4704, 0.9526], ["Ta", 0.9441, 0.0868, 0.827], ["Mg", 0.3031, 0.4219, 0.832], ["O", 0.3227, 0.7656, 0.6071], ["Ta", 0.4529, 0.1798, 0.8939], ["Ta", 0.6537, 0.7659, 0.6429], ["O", 0.5444, 0.0597, 0.4747], ["O", 0.1724, 0.8274, 0.766], ["Mg", 0.9759, 0.6399, 0.8658], ["O", 0.5759, 0.4166, 0.663], ["Mg", 0.2072, 0.2017, 0.8377], ["O", 0.8281, 0.9872, 0.8612], ["O", 0.936, 0.4504, 0.8794], ["O", 0.0983, 0.6041, 0.9082], ["O", 0.9325, 0.4247, 0.6759], ["O", 0.0345, 0.2069, 0.7169], ["O", 0.3755, 0.8783, 0.4547], ["O", 0.8244, 0.721, 0.8807], ["Mg", 0.8301, 0.9153, 0.6842], ["O", 0.5159, 0.7081, 0.6735], ["O", 0.1332, 0.4492, 0.711], ["Ta", 0.5815, 0.9967, 0.7435], ["O", 0.5308, 0.0493, 0.7953], ["O", 0.4455, 0.3902, 0.5873], ["O", 0.8531, 0.3635, 0.9834], ["O", 0.977, 0.8919, 0.7216], ["O", 0.4919, 0.4701, 0.488], ["Mg", 0.1017, 0.3234, 0.6669], ["O", 0.8489, 0.7605, 0.7888], ["O", 0.7762, 0.5172, 0.9411], ["O", 0.3359, 0.5265, 0.6741], ["O", 0.5635, 0.5995, 0.749], ["Mg", 0.3922, 0.3691, 0.5253], ["O", 0.4772, 0.1483, 0.7254], ["O", 0.7438, 0.5167, 0.5323], ["O", 0.8638, 0.231, 0.8395], ["O", 0.4788, 0.2821, 0.9485], ["O", 0.5564, 0.7957, 0.8523], ["Mg", 0.6585, 0.4675, 0.7766], ["O", 0.1876, 0.7063, 0.4664], ["Ta", 0.8691, 0.1564, 0.7211], ["O", 0.2912, 0.2968, 0.7889], ["O", 0.6531, 0.5621, 0.8282], ["O", 0.766, 0.7351, 0.4818], ["Mg", 0.4691, 0.7109, 0.8989], ["O", 0.9355, 0.0243, 0.5688], ["O", 0.2148, 0.9009, 0.9634], ["Mg", 0.5038, 0.7558, 0.732], ["Mg", 0.1358, 0.2947, 0.7587], ["Mg", 0.999, 0.348, 0.8328], ["Mg", 0.1743, 0.8019, 0.6364], ["Ta", 0.5861, 0.3209, 0.6124], ["Mg", 0.4481, 0.9119, 0.8255], ["Mg", 0.1229, 0.3255, 0.5565], ["O", 0.7699, 0.8771, 0.6272], ["Ta", 0.3643, 0.1224, 0.6821], ["O", 0.161, 0.3608, 0.86], ["O", 0.9761, 0.9058, 0.4771], ["Mg", 0.7342, 0.695, 0.7484], ["O", 0.3013, 0.7487, 0.9145], ["O", 0.7283, 0.2215, 0.4848], ["O", 0.1435, 0.653, 0.99], ["O", 0.4007, 0.793, 0.7788], ["O", 0.5828, 0.3284, 0.8051], ["O", 0.7186, 0.0391, 0.716], ["Mg", 0.2972, 0.8892, 0.7342], ["O", 0.0551, 0.8319, 0.8944], ["O", 0.3644, 0.1298, 0.848], ["O", 0.137, 0.0989, 0.4608], ["O", 0.5015, 0.8028, 0.9521], ["O", 0.4173, 0.3487, 0.8761], ["Ta", 0.9591, 0.4946, 0.7289], ["O", 0.0668, 0.1908, 0.8034], ["O", 0.6342, 0.1179, 0.9772], ["O", 0.7738, 0.2853, 0.7205], ["O", 0.7517, 0.3421, 0.6224], ["Ta", 0.0029, 0.8041, 0.7693], ["Mg", 0.7517, 0.4059, 0.6785], ["Mg", 0.7467, 0.8239, 0.838], ["O", 0.0193, 0.6494, 0.7348], ["O", 0.1116, 0.6665, 0.5602], ["Mg", 0.3685, 0.9016, 0.9393], ["O", 0.2439, 0.046, 0.712], ["O", 0.3358, 0.6812, 0.5274], ["O", 0.6596, 0.0263, 0.556], ["Mg", 0.4306, 0.4411, 0.9291], ["O", 0.786, 0.9555, 0.9504], ["O", 0.2827, 0.8558, 0.8404], ["O", 0.4638, 0.9207, 0.7099]]}, "definitions": "The barrier for holes is the channel's valence edge less the insulator's, and that for electrons is the insulator's conduction edge less the channel's. By our own rule, the glass's valence edge passes over one filled level for every 20 anions, which in oxides usually puts it 0.2 to 0.7 eV under the highest, and with nitrogen can put it further. Its conduction edge passes over up to as many empty levels that are spread over fewer than ten atoms.", "run_times": ["r²SCAN and HSE06 on the channel's crystal in our DFT code (8 atoms): 44 s on 16 vCPUs (Intel Xeon).", "melt, quench and vibrations of the glass with PET-MAD, 6 runs (115 atoms): 2,219 to 2,625 s each on 4 vCPUs (AMD EPYC).", "r²SCAN relaxation of the glass in our DFT code, 6 runs (115 atoms): 159 to 523 s each on 16 vCPUs (AMD EPYC).", "levels of the glass in our DFT code, once with HSE06 and twice with dielectric-dependent PBE0, 6 runs (115 atoms): 299 to 588 s each on 16 vCPUs (AMD EPYC).", "melt and quench of the insulator on the channel with PET-MAD, 10 runs (251 atoms): 782 to 1,534 s each on 16 vCPUs (AMD EPYC, Intel Xeon).", "r²SCAN relaxation of the stack in our DFT code, 10 runs (251 atoms): 276 to 658 s each on 16 vCPUs (AMD EPYC, Intel Xeon)."]}